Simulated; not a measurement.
{"material": "amorphous Si₁₅Ge₅Se₈₀", "family": "infrared chalcogenide glasses", "design": {"base": "Se", "second": "Ge", "second_percent": 5, "third": "Si", "third_percent": 15, "fourth": null, "fourth_percent": 0}, "nominal_atomic_percent": {"Ge": 5.0, "Se": 80.0, "Si": 15.0}, "method": "A learned potential (a NEP) cooled 6 melts of about 100 atoms (starting temperature 1200 K) at 0.7 K/ps, under 0.3 GPa, and another, PET-MAD, annealed them. r²SCAN+rVV10 then relaxed each glass's atoms and volume at 0 K. The melts were cooled under a load, which was chosen to bring six trial glasses near their measured densities. So fast a quench leaves more disorder than a real glass has, and the composition may really crystallise or unmix. VASP then calculated the cells in r²SCAN+rVV10 at one k-point, without spin. A cell counts as relaxed if no force is over 0.15 eV/Å. A learned potential proposes how the ions follow a strain or a field, and directions in which it slides are pinned. That can leave one cell's modulus a fifth too high. The moduli are Voigt's averages, an upper bound. Neighbours are counted within 0.4 Å of the sum of their covalent radii but not across four-membered rings, and their means are over the atoms. The mean bond length averages each kind of bond's median. The formation energy is from the elements' crystals and molecules, whose runs had their own cutoff and k-meshes, with no correction. The electrons' responses are plain r²SCAN's. The spectrum is of independent electrons on a finer mesh, with the empty bands raised by HSE06's shift. Tauc's line is fitted where α is 100,000 to 400,000 per cm. The index is at 1550 nm, from that spectrum alone. The index leaves out the defects' absorption, below the Tauc gap or under 0.25 eV in r²SCAN. A nearly gapless cell's index can be a fifth from the others'.", "check_against_measurements": {"summary": "Against measurements on chalcogenide films and glasses, this method's mean error, and its root-mean-square error in a change, were: density 3% low and 4% (32 cases, and 1 with no value); Young's modulus 14% low and 20% (32 cases); index 7% high and 11% (18 cases); dielectric constant κ 4% high and 24% (8 cases, and 2 with no value); Tauc gap 22% low and 29% (27 cases). Over amorphous materials of all sorts, they were 1% high and 2% for 50 bond lengths, and 1% high and 13% for 53 coordination numbers. Between like materials the Tauc gap did no better than predicting no change. There were too few cases to judge dielectric constant κ. No formation energy or thermal conductivity was compared.", "properties": {"density": {"bar": "met", "least_change_taken_as_resolved": "10%"}, "Young's modulus": {"bar": "missed, with an error in a change of 20%, against a bar of 13% and 44% for predicting no change", "least_change_taken_as_resolved": "22%"}, "refractive index": {"bar": "missed, with an error in a change of 11%, against a bar of 3.5% and 22% for predicting no change", "least_change_taken_as_resolved": "13%"}, "mean bond length": {"bar": "missed, with an error in a change of 2.7% among films, against a bar of 2% and 22% for predicting no change", "least_change_taken_as_resolved": "4%"}, "mean coordination number": {"bar": "missed, with an error in a change of 13% (15% among films), against a bar of 10% and 69% for predicting no change", "least_change_taken_as_resolved": "17%"}}, "failed": {"Tauc gap, between like materials": "an error in a change of 29%, against a bar of 9% and 24% for predicting no change"}}, "remarks": ["Tauc's line is fitted to the cells' mean r²SCAN spectrum of independent electrons, raised by that much, where α is 100,000 to 400,000 cm⁻¹."], "density_g_per_cm3": {"mean": 3.786, "standard_error": 0.029, "cells": 6}, "youngs_modulus_gpa": {"mean": 11.668, "standard_error": 0.497, "cells": 6}, "refractive_index": {"mean": 2.294, "standard_error": 0.02, "cells": 4}, "static_dielectric_constant": {"mean": 6.48, "standard_error": 0.179, "cells": 4}, "tauc_gap_ev": {"mean": 1.836, "standard_error": 0.072, "cells": 4}, "mean_coordination": {"mean": 2.4, "standard_error": 0.0, "cells": 6}, "mean_bond_length_angstrom": {"mean": 2.328, "standard_error": 0.001, "cells": 6}, "formation_energy_ev_per_atom": {"mean": -0.191, "standard_error": 0.002, "cells": 6}, "reuss_lower_bound_on_youngs_modulus_gpa": 9.451, "neighbours": {"Ge": {"Se": {"number": 4.0, "median_distance_angstrom": 2.383}}, "Se": {"Ge": {"number": 0.25, "median_distance_angstrom": 2.383}, "Se": {"number": 1.0, "median_distance_angstrom": 2.36}, "Si": {"number": 0.75, "median_distance_angstrom": 2.288}}, "Si": {"Se": {"number": 4.0, "median_distance_angstrom": 2.288}}}, "spectrum": {"note": "Near and below the gap it includes the defect states that so fast a quench leaves.", "photon_energy_ev": [0.8, 1.3, 1.8, 2.3, 2.8, 3.3, 3.8, 4.3, 4.8], "epsilon_2": [0.0, 0.0, 0.0, 0.642, 2.065, 3.614, 4.511, 5.033, 4.793]}, "notes_on_the_results": {"remarks": ["HSE06's highest filled and lowest empty levels at Γ, which may be a defect's, lie 2.16, 2.12, 2.00, 2.12 eV apart in the cells. It puts the six levels on each side of the gap 0.68 eV further apart, on average, than r²SCAN does.", "The cells' own indices are 2.273, 2.314, 2.340, 2.248, and those cells' mean density is 3.789 g/cm³."]}, "run_times": ["melt and quench on a learned NEP in LAMMPS, and an anneal on PET-MAD-S 1.6, 6 runs (100 atoms): 712 to 1,035 s each on 4 vCPUs (AMD EPYC, Intel Xeon).", "r²SCAN+rVV10 relaxation in VASP, 6 runs (100 atoms): 445 to 2,605 s each on 16 vCPUs (AMD EPYC).", "r²SCAN response to a field in VASP, 4 runs (100 atoms): 1,005 to 1,466 s each on 16 vCPUs (AMD EPYC, Intel Xeon).", "r²SCAN+rVV10 force constants in VASP, 4 runs (100 atoms): 474 to 816 s each on 16 vCPUs (AMD EPYC, Intel Xeon).", "r²SCAN+rVV10 elastic constants in VASP, 6 runs (100 atoms): 719 to 2,366 s each on 16 vCPUs (AMD EPYC, Intel Xeon).", "HSE06 levels in VASP, 4 runs (100 atoms): 200 to 494 s each on 16 vCPUs (AMD EPYC, Intel Xeon).", "r²SCAN optical spectrum in VASP, 4 runs (100 atoms): 425 to 493 s each on 16 vCPUs (AMD EPYC, Intel Xeon)."]}